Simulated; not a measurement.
{"formula": "TaMn5Al4", "space_group": "P4/mmm", "property": "magnetic ground state among collinear orders", "method": {"name": "r²SCAN", "program": "dft", "known_error": "On metals of V to Ni other than oxides and halides in our tests, it told rightly whether a magnet has a net moment or is an antiferromagnet in 82 of 96, made strong magnets' net moments 14% too large on average, and gave moments to 13 of 22 that have no magnetic order. Its competing phases and elements may have used any of our builds. Put on one zero, their energies agreed within 0.13 meV per atom in nine of ten, but about one magnetic run in fifty ended in another state."}, "notes": ["The moments are spins alone, and a site's is that within a sphere whose radius is about 0.4 of its atom's shortest bond.", "A label such as Mn1 counts that element's sites, in the structure's order.", "The values with spin–orbit coupling rest on a further run, with no atom moved and the spins started along c. All the others leave it out.", "Plain r²SCAN's moments in the antiferromagnetic metals that we tested were about right where the measured ones are large, but 1 to 2 μB too high where those are about 2 μB or less. Plain r²SCAN also gives moments, small or large, to many metals that have no magnetic order.", "r²SCAN's large moments on Mn made several metals' volumes over 5% too large in our tests."], "caution": "Some of these results are doubtful; see the notes after them.", "structure": {"cell": {"a": 2.788, "c": 18.601}, "sites": [["Ta", "1a", 0, 0, 0], ["Mn", "1d", 0.5, 0.5, 0.5], ["Mn", "2h", 0.5, 0.5, 0.1106], ["Mn", "2h", 0.5, 0.5, 0.3079], ["Al", "2g", 0, 0, 0.2124], ["Al", "2g", 0, 0, 0.4038]], "relaxed_in": "r²SCAN", "starting_structure": "a calculated one from the Alexandria database"}, "values": {"magnetic_order": "antiferromagnetic", "kind_of_order_is_decided_in_this_method": true, "net_moment_μB_per_formula_unit": 0.0, "site_moments_μB": {"Mn1": [3.18, -3.18], "Mn2": [3.48, -3.48], "Mn3": [3.16, -3.16]}, "with_spin_orbit": {"sizes_of_spin_moments_μB": {"Mn": {"from": 3.16, "to": 3.48}}}, "without_it_on_the_same_k_points": {"sizes_of_spin_moments_μB": {"Mn": {"from": 3.16, "to": 3.49}}}, "list_of_orders": [{"order": "the ground state's order (spins opposed in none of the Mn1–Mn1 pairs at 2.79 Å, all of the Mn1–Mn3 pairs at 3.57 Å, all of the Mn2–Mn3 pairs at 3.67 Å and all of the Mn2–Mn2 pairs at 4.11 Å)", "energy_meV_per_magnetic_atom": -89}, {"order": "spins opposed in none of the Mn1–Mn1 pairs at 2.79 Å, all of the Mn1–Mn3 pairs at 3.57 Å, all of the Mn2–Mn3 pairs at 3.67 Å and none of the Mn2–Mn2 pairs at 4.11 Å", "energy_meV_per_magnetic_atom": -52}, {"order": "spins opposed in none of the Mn1–Mn1 pairs at 2.79 Å, all of the Mn1–Mn3 pairs at 3.57 Å, none of the Mn2–Mn3 pairs at 3.67 Å and none of the Mn2–Mn2 pairs at 4.11 Å", "energy_meV_per_magnetic_atom": -27}, {"order": "parallel spins", "energy_meV_per_magnetic_atom": 0}, {"order": "spins opposed in all of the Mn1–Mn1 pairs at 2.79 Å, none of the Mn1–Mn3 pairs at 3.57 Å, all of the Mn2–Mn3 pairs at 3.67 Å and all of the Mn2–Mn2 pairs at 4.11 Å", "energy_meV_per_magnetic_atom": 91}]}, "ground_state": {"method": "r²SCAN", "program": "dft", "energy_above_hull_meV_per_atom": 44}, "notes_on_the_results": {"notes": ["By their coarse meshes of k-points, the list's energies can be several meV off.", "The crystal's relaxation moved far from the starting structure.", "Spins are parallel out to 2.79 Å, and opposed in all of the Mn1–Mn3 pairs at 3.57 Å and in all of the Mn2–Mn3 pairs at 3.67 Å. The spins form alternating (001) layers, 3.6 to 4.1 Å apart.", "This is the lowest state found from 44 collinear starts. The list's distances and energies, per Mn, are from rougher runs with fewer k-points, on one structure close to the final one. With the two compared states relaxed and with the full k-points, this state lies 49 meV per Mn below the state whose large Mn spins are parallel. The list leaves out further states, from −26 up."]}}